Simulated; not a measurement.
{"formula": "La2Cu3InSn4", "space_group": "P-4m2", "property": "optical response and colour of a metal", "method": {"name": "r²SCAN", "program": "dft", "known_error": "In our tests on 21 metals, its reflectance near 633 nm missed the measured one by 4 percentage points in the median, but by 19 to 28 in copper, TiN and AuAl₂, and in an earlier test by 38 in VN."}, "notes": ["The spectrum is that of independent particles, without local fields or spin–orbit coupling. The free electrons' damping isn't calculated, but taken as 0.1 eV. The transitions between bands are smeared by 0.1 eV, and their lifetimes, which would smooth peaks and dips, are left out.", "A reflectance is a flat surface's at normal incidence, and the colour is that of its mirror reflection in daylight. They and ε are means over polarisations. The film is free-standing and has that mean ε, and the sunlight is AM1.5G. The sphere is far smaller than the wavelength, and a value for a range is a mean over photon energy.", "r²SCAN puts the filled d bands of Cu too high, so any transitions from them begin too low, in a true metal by some tenths of an eV. r²SCAN misplaces the f levels of La, so the transitions from or to them are unreliable.", "The lowest plasmon is taken as the first energy at which ε₁ rises through zero with an ε₂ under 2, or under 5 if that zero is sharp. The strongest peak of energy loss can lie far higher. Over 8 eV ε₁ often grazes zero, so the plasmon can be many eV wide, and another zero could have counted. Its energy hasn't been tested against measurement."], "values": {"unscreened_plasma_energy_of_free_electrons_eV": 2.65, "least_unscreened_plasma_energy_over_polarisations_eV": 1.41, "polarisation_of_plasmon_and_onset": "across c", "lowest_plasmon_eV": 12.92, "interband_onset_eV": null, "reflectance_percent": {"450 nm": 56, "550 nm": 56, "633 nm": 56, "650 nm": 56}, "permittivity_at_633_nm": {"ε1": 2.1, "ε2": 24}, "interband_ε2": {"0.5 eV": 60, "0.75 eV": 44, "1 eV": 34, "1.25 eV": 30, "1.5 eV": 28, "2 eV": 24, "3 eV": 15, "5 eV": 8.4}, "colour_CIELAB": {"L*": 80, "a*": 0, "b*": 0, "C*": 0}, "sunlight_absorbed_by_an_opaque_piece_percent": 41, "daylight_through_a_10_nm_film_percent": 19, "width_of_hyperbolic_range_eV": 0.0, "absorption_of_a_small_sphere_in_water_um2_per_um3": {"400 to 700 nm": 13, "700 to 1350 nm": 4.7}, "mean_interband_ε2_from_800_to_2500_nm": 37}, "structure": {"cell": {"a": 4.527, "c": 11.189}, "sites": [["La", "2g", 0, 0.5, 0.2589], ["Cu", "1a", 0, 0, 0], ["Cu", "2g", 0, 0.5, 0.6247], ["In", "1b", 0.5, 0.5, 0], ["Sn", "1c", 0.5, 0.5, 0.5], ["Sn", "1d", 0, 0, 0.5], ["Sn", "2g", 0, 0.5, 0.8499]], "relaxed_in": "r²SCAN", "starting_structure": "a calculated one from the Alexandria database"}, "ground_state": {"method": "r²SCAN", "program": "dft", "energy_above_hull_meV_per_atom": 35, "magnetic_order": "none"}, "notes_on_the_results": {"notes": ["The free electrons' plasma energy is 2.65 eV (3.1 across c and 1.4 along c). The plasmon is given for light polarised across c, where the crystal conducts best. That polarisation's ε₁ first rises through zero at 1.45 eV, but with an ε₂ of 26 that is too damped to count as a plasmon. The lowest zero that is sharp, or has little loss, is the plasmon at 12.92 eV.", "For light polarised across c, the ε₂ of the transitions between bands is already over 1 at 0.3 eV, the lowest energy that is looked at, so no onset is given. A clear window, in which it stays under 1 just above the plasmon, is looked for only where the plasmon lies under 5 eV.", "The absorption of a small sphere of it in water has no strong, clear peak between 0.5 and 5 eV, but rises to 65 μm² per μm³ by 5 eV. The sphere's plasmon needs ε₁ near −3.5 and a small ε₂.", "From 0.3 eV, the lowest energy that is looked at, to 1.45 eV, ε₁ is negative for one polarisation and positive for another, and that is the widest of several such stretches. But to count as hyperbolic it has to be larger in size than ε₂ in both, and no such range is 0.05 eV wide. Within that stretch it comes nearest at 0.48 eV, where ε is −65 + 88i across c and 39 + 36i along c."]}, "run_times": {"this_property": ["r²SCAN single point with independent-particle optics (10 atoms, 256 k-points, 128-point k-mesh for the optics, 164 bands, k·p interpolation between the k-points): 2.5 min on 4 vCPUs (Intel Xeon)."]}}